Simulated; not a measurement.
{"formula": "KCaMnCl5", "space_group": "C2/c", "property": "band gap", "method": {"name": "HSE06, without phonons or spin–orbit coupling", "program": "dft"}, "notes": ["Excitations within a partly filled d shell can absorb light far below this gap.", "The remaining notes are on the crystal's structure and ground state.", "r²SCAN+U+rVV10 can choose the wrong magnetic order, or give one to a crystal that really has none."], "caution": "The crystal's structure or ground state is in some doubt; see the notes after the results.", "values": {"band_gap_eV": 5.68, "gap_type": "direct", "valence_top_at": "Γ", "conduction_bottom_at": "Γ", "least_direct_gap_eV": 5.68, "sizes_of_the_largest_moments_within_atomic_spheres_μB": {"Mn": 4.35}}, "structure": {"cell": {"a": 8.733, "b": 11.931, "c": 9.582, "beta": 111.97}, "sites": [["K", "4e", 0, 0.3474, 0.25], ["Ca", "4a", 0, 0, 0], ["Mn", "4e", 0, 0.6821, 0.25], ["Cl", "4e", 0, 0.0917, 0.25], ["Cl", "8f", 0.1262, 0.2053, 0.6205], ["Cl", "8f", 0.1769, 0.4357, 0.9443]], "relaxed_in": "r²SCAN+U+rVV10 (U = 1.7 eV on Mn)", "starting_structure": "a calculated one from the Alexandria database"}, "ground_state": {"method": "r²SCAN+U+rVV10", "program": "dft", "energy_above_hull_meV_per_atom": 55, "band_gap_eV": 4.85, "magnetic_order": "ferromagnetic", "kind_of_order_is_decided_in_this_method": false}, "notes_on_the_results": {"notes": ["Both edges belong to the majority spin.", "The remaining notes are on the crystal's structure and ground state.", "The magnetic order is undecided, since the lowest states are too close to rank with confidence.", "The gap depends on the order: in r²SCAN+U+rVV10 and on the same k-points, another state, with opposed spins and no net moment, has a gap that is 0.24 eV wider."], "on_the_method": {"known_error": "We have no test on such salts of divalent manganese, and in our tests on ten ionic halides without moments, to which it gave 4 to 6 eV, HSE06 was 1.1 to 2.6 eV narrower than the measured band gap."}}, "run_times": {"this_property": ["HSE06 single point with band energies (16 atoms, 18 k-points, bands at 4 k-points, spin-polarised): 57 s on 16 vCPUs (Intel Xeon)."]}}